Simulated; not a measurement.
{"formula": "Au2SbF8", "space_group": "C2/m", "property": "phonon spectrum", "method": {"name": "harmonic phonons by finite displacements in r²SCAN+rVV10", "program": "The DFT code for the forces and phonopy 4.13 for the interpolation, with our own scripts for the force constants and sums", "known_error": "In our tests on crystals that r²SCAN makes metals without moments, the entropy at 298 K was typically 2% from the measured one and at worst 13% too low (13 crystals), the highest optical frequency at Γ, without any longitudinal shift, typically 4% and at worst 14% (14), and the zone's boundary wasn't tested."}, "notes": ["The force constants are from frozen waves at 6 distinct wavevectors, on a superlattice that is at least 10 Å across. The softest waves were calculated again with more k-points. One further wave was calculated apart, and the interpolation doesn't use it.", "The electrons are smeared by 0.15 eV, which weakens any anomaly that comes from the Fermi surface.", "The sums over the modes are given whether or not the crystal survives to each temperature, and leave out anharmonicity, thermal expansion and the electrons' part.", "The k-points can move a metal's low modes far: in our tests a denser mesh raised one by half in one metal, and made a large imaginary one real in another.", "An instability that the Fermi surface causes between the calculated wavevectors could be missed, as could a weak one to a uniform strain.", "The Debye temperature is that of a Debye spectrum with the same mean frequency, and can lie far from the usual one, which rests on the sound waves.", "A negative frequency is an imaginary one.", "Wavevectors q are in the reciprocal axes of the conventional cell.", "The values leave out spin–orbit coupling."], "caution": "Some of these results are doubtful; see the notes after them.", "structure": {"cell": {"a": 9.064, "b": 5.347, "c": 6.452, "beta": 86.59}, "sites": [["Au", "4i", 0.2606, 0, 0.4704], ["Sb", "2a", 0, 0, 0], ["F", "4i", 0.0928, 0, 0.2677], ["F", "4i", 0.4046, 0, 0.675], ["F", "8j", 0.129, 0.2449, 0.8903]], "relaxed_in": "r²SCAN+rVV10", "starting_structure": "a calculated one from the Alexandria database"}, "values": {"has_imaginary_modes": false, "highest_frequency_cm-1": 703, "optical_frequencies_at_gamma_cm-1": [32, 59, 64, 68, 83, 92, 106, 145, 151, 158, 159, 166, 202, 205, 212, 215, 250, 260, 268, 285, 288, 291, 559, 559, 592, 595, 597, 658, 675, 689], "frequencies_at_zone_boundary_cm-1": {"q = (1, 0, 0)": [21, 25, 37, 49, 58, 66, 73, 83, 110, 122, 122, 132, 158, 163, 175, 192, 196, 208, 230, 255, 262, 277, 281, 290, 292, 554, 556, 585, 593, 600, 657, 681, 703], "q = (1, 0, 1/2)": [27, 37, 50, 52, 56, 59, 61, 67, 77, 124, 147, 147, 147, 159, 185, 193, 196, 217, 217, 250, 260, 279, 284, 290, 291, 556, 562, 584, 590, 596, 655, 682, 702], "q = (1/2, 1/2, 1/2)": [30, 42, 42, 56, 77, 93, 97, 105, 108, 114, 129, 147, 155, 175, 187, 196, 200, 204, 220, 250, 257, 266, 268, 279, 293, 546, 555, 591, 592, 606, 652, 682, 697], "q = (0, 0, 1/2)": [30, 32, 43, 50, 53, 55, 62, 72, 108, 128, 136, 145, 147, 158, 167, 192, 193, 209, 227, 252, 270, 272, 278, 291, 296, 554, 556, 593, 596, 608, 660, 674, 691], "q = (1/2, 1/2, 0)": [30, 38, 47, 53, 79, 92, 100, 105, 105, 119, 133, 139, 164, 165, 178, 194, 201, 215, 220, 256, 256, 263, 269, 278, 286, 543, 554, 589, 594, 607, 652, 681, 698]}, "dispersion_cm-1": {"(ζ, 0, 0)": {"ζ = 0": [0, 0, 0, 32, 59, 64, 68, 83, 92, 106, 145, 151, 158, 159, 166, 202, 205, 212, 215, 250, 260, 268, 285, 288, 291, 559, 559, 592, 595, 597, 658, 675, 689], "ζ = 1/2*": [-4, 31, 46, 48, 54, 54, 58, 87, 88, 123, 143, 146, 158, 160, 170, 190, 193, 219, 222, 251, 264, 273, 284, 286, 293, 554, 556, 588, 593, 601, 658, 678, 696], "ζ = 1": [21, 25, 37, 49, 58, 66, 73, 83, 110, 122, 122, 132, 158, 163, 175, 192, 196, 208, 230, 255, 262, 277, 281, 290, 292, 554, 556, 585, 593, 600, 657, 681, 703]}, "(0, ζ, 0)": {"ζ = 0": [0, 0, 0, 32, 59, 64, 68, 83, 92, 106, 145, 151, 158, 159, 166, 202, 205, 212, 215, 250, 260, 268, 285, 288, 291, 559, 559, 592, 595, 597, 658, 675, 689], "ζ = 1/2*": [25, 34, 36, 65, 77, 92, 99, 99, 105, 112, 137, 138, 164, 167, 188, 195, 205, 205, 225, 246, 260, 266, 267, 278, 287, 545, 555, 590, 591, 607, 652, 685, 695], "ζ = 1": [21, 25, 37, 49, 58, 66, 73, 83, 110, 122, 122, 132, 158, 163, 175, 192, 196, 208, 230, 255, 262, 277, 281, 290, 292, 554, 556, 585, 593, 600, 657, 681, 703]}, "(0, 0, ζ)": {"ζ = 0": [0, 0, 0, 32, 59, 64, 68, 83, 92, 106, 145, 151, 158, 159, 166, 202, 205, 212, 215, 250, 260, 268, 285, 288, 291, 559, 559, 592, 595, 597, 658, 675, 689], "ζ = 1/4*": [16, 27, 32, 36, 58, 59, 64, 81, 96, 115, 144, 148, 156, 160, 161, 195, 200, 211, 223, 251, 264, 269, 284, 290, 292, 555, 558, 592, 595, 604, 659, 674, 690], "ζ = 1/2": [30, 32, 43, 50, 53, 55, 62, 72, 108, 128, 136, 145, 147, 158, 167, 192, 193, 209, 227, 252, 270, 272, 278, 291, 296, 554, 556, 593, 596, 608, 660, 674, 691]}}, "density_of_states": {"bin_width_cm-1": 40, "percent_of_modes": [6, 13, 9, 11, 11, 7, 12, 6, 0, 0, 0, 0, 0, 6, 7, 2, 4, 6]}, "mean_frequency_cm-1": 268, "mean_frequency_by_element_cm-1": {"Au": 104, "Sb": 241, "F": 313}, "debye_temperature_of_the_mean_frequency_K": 514, "widest_gap_cm-1": 246, "branch_groups": [{"branches": 19, "range_cm-1": [0, 235], "kinetic_energy_percent": {"F": 61, "Au": 30}}, {"branches": 6, "range_cm-1": [245, 297], "kinetic_energy_percent": {"F": 85, "Sb": 13}}, {"branches": 2, "range_cm-1": [543, 562], "kinetic_energy_percent": {"F": 96}}, {"branches": 3, "range_cm-1": [584, 608], "kinetic_energy_percent": {"F": 93}}, {"branches": 1, "range_cm-1": [652, 660], "kinetic_energy_percent": {"F": 99}}, {"branches": 2, "range_cm-1": [674, 703], "kinetic_energy_percent": {"F": 78, "Sb": 22}}], "zero_point_energy_meV_per_atom": 49.9, "vibrational_free_energy_meV_per_atom": {"50 K": 49, "100 K": 45, "200 K": 27, "298 K": 0, "600 K": -120, "1000 K": -336}, "vibrational_entropy_J_per_K_mol_atoms": {"50 K": 4.8, "100 K": 11.4, "200 K": 22.0, "298 K": 29.8, "600 K": 45.6, "1000 K": 57.9}, "isochoric_heat_capacity_J_per_K_mol_atoms": {"50 K": 6.7, "100 K": 12.5, "200 K": 18.1, "298 K": 20.8, "600 K": 23.7, "1000 K": 24.5}, "isochoric_specific_heat_at_298_K_J_per_g_K": 0.343, "mean_on_site_force_constant_N_per_m": {"Au": 257, "Sb": 752, "F": 159}, "rms_displacement_along_one_axis_at_298_K_Å": null, "rms_displacement_along_one_axis_at_0_K_Å": null, "rms_displacement_by_axis_at_298_K_Å": null}, "ground_state": {"method": "r²SCAN+rVV10", "program": "dft", "energy_above_hull_meV_per_atom": 72, "magnetic_order": "none"}, "notes_on_the_results": {"notes": ["No mode is imaginary at the wavevectors that were calculated. Between them the interpolation dips to 12i cm⁻¹ in a few modes, which is probably its own error. Calculated directly at q = (2/5, 0, 0), where it gave 9i, the lowest mode is 10 cm⁻¹. At its other dips, calculated directly, the lowest mode is 16 cm⁻¹ at q = (0, 1/4, 0).", "The zone's boundary is listed only where a wave doubles the cell. The softest mode there has 79% of its kinetic energy on Au and 21% on F, and moves the atoms mostly along b.", "The displacements are unsettled and may be far off, and the sums at 50 to 200 K are less sure than the rest, since they rest on the longest waves, which the interpolation makes too soft.", "It's calculated as a metal, without LO–TO splitting, so if the real crystal has a gap, the top of each band of modes may be too low.", "The dispersion's lines are in the reciprocal axes of the conventional cell, and run from Γ up to the wave that doubles the primitive cell. A point with * is interpolated, which is least sure for the lowest branches, and can make a real mode imaginary. Here the interpolation may well make the lowest modes too soft.", "The remaining notes are on the crystal's structure and ground state.", "The crystal's relaxation moved far from the starting structure.", "The ground state's Fermi level lies about 0.9 eV below a gap of about 1.0 eV, with 1 hole between them for every 11 atoms.", "In our runs, under 1% of the halogen-rich crystals that began from a measured structure were metals without moments. So the real crystal may distort, split its valences or take moments, and have a gap, though HSE06 seldom opened one in such a metal's own structure."]}, "run_times": {"this_property": ["r²SCAN+rVV10 single point, 183 runs: from 8 s (11 atoms, 384 k-points) to 3.9 min (55 atoms, 81 k-points) on 16 vCPUs, summing to 3.2 h.", "phonopy, phonon spectrum and thermal properties from given force constants (11 atoms): 2 s on 4 vCPUs (AMD EPYC).", "phonopy, phonon density of states from given force constants (11 atoms): 2 s on 4 vCPUs (AMD EPYC).", "phonopy, phonon dispersion from given force constants (11 atoms): 1 s on 4 vCPUs (AMD EPYC).", "Together these used 52 vCPU-hours."]}}